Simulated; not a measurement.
{"material": "amorphous Sc₀.₈Zr₀.₂O₁.₆ on GaN", "family": "amorphous insulators on GaN and silicon carbide", "design": {"channel": "GaN", "host": "Sc", "guest": "Zr", "share": 0.2, "nitrogen": 0}, "what": "one periodic stack of amorphous Sc₀.₈Zr₀.₂O₁.₆ and GaN(0001), with two interfaces", "formula": "Ga120Sc32Zr8H18N120O73", "method": "Quenched from the melt with the learned potential PET-MAD, and partly relaxed in r²SCAN with the channel's inner planes held. The barriers use this stack's line-up, HSE06 edges for the channel, and dielectric-dependent PBE0 edges for the vibrating glass. The channel is two mirrored halves, whose backs are capped with hydrogen and face each other across a gap.", "check_against_measurements": {"summary": "Barriers for holes were compared with 18 photoemission values from three groups, mostly of simple oxides on GaN. A change of insulator within one group's values was 0.63 eV off, against 1.03 eV for predicting no change, but among the metal oxides alone it was hardly better than predicting no change. Barriers for electrons failed the same check (1.6 eV off, no better than no change), and oxynitrides, the interface's own dipole and the other properties are unchecked.", "properties": {"barrier for holes": {"bar": "missed, with an error in a change of 0.63 eV, where 0.5 was allowed and predicting no change gives 1.03", "least_change_taken_as_resolved": "0.65 eV"}}, "failed": {"barrier for electrons": "an error in a change of 1.63 eV, against a bar of 0.50 and 1.60 for predicting no change"}}, "known_limit": "Against 12 measured cases on GaN and SiC, ten of this method's conduction edges were within about 0.8 eV, as often high as low. MgO's was about 3 eV too low, and that of an oxide of Al and Ti 1.5 eV too high. So a change in the barrier for electrons between insulators was no better than predicting none.", "caveats": ["By our own rule, a cell is partly crystallised if its cations' strongest Bragg peak is over half a perfect crystal's. Glassy ones have 0.15 to 0.4 of it, and some lie between.", "The hybrid's gaps of these glasses can miss those of real films by about 2 eV either way. Silica's is 9.9 eV against a measured 8.9 (Afanas'ev and Stesmans, 2000), and MgO's barriers on GaN are 2.3 eV for holes and 0.1 for electrons, against a measured 1.2 and 2.8 (Supardan and colleagues, 2019)."], "quench_ps": 13.8, "partly_crystallised": false, "strongest_bragg_peak_of_the_cations": 0.436, "barriers_ev": {"electrons": 1.454, "holes": 1.139}, "r2scan_gap_at_one_k_point_ev": 2.318, "largest_force_left_ev_angstrom": 0.052, "structure_from_learned_potential": {"lattice_angstrom": [[9.567, 5.524, 0.0], [-9.567, 5.524, 0.0], [0.0, 0.0, 44.287]], "sites_fractional": [["Ga", 0.0039, 0.5048, 0.633], ["Ga", 0.1689, 0.8387, 0.6321], ["Ga", 0.0001, 0.0055, 0.6336], ["Ga", 0.1686, 0.3384, 0.6333], ["Ga", 0.3362, 0.6732, 0.6335], ["Ga", 0.3349, 0.1731, 0.6333], ["Ga", 0.4991, 0.5065, 0.6338], ["Ga", 0.6682, 0.8413, 0.6353], ["Ga", 0.5024, 0.0073, 0.6344], ["Ga", 0.6633, 0.337, 0.6314], ["Ga", 0.8345, 0.6792, 0.6311], ["Ga", 0.8346, 0.1721, 0.6337], ["N", 0.1691, 0.6715, 0.6188], ["N", 0.3373, 0.0074, 0.6188], ["N", 0.1671, 0.1702, 0.6189], ["N", 0.3329, 0.5057, 0.6189], ["N", 0.5034, 0.8415, 0.6195], ["N", 0.4987, 0.3405, 0.6186], ["N", 0.6645, 0.6737, 0.6193], ["N", 0.8336, 0.0038, 0.6193], ["N", 0.6681, 0.172, 0.6191], ["N", 0.8338, 0.507, 0.6195], ["N", 0.0034, 0.8414, 0.6183], ["N", 0.0011, 0.3373, 0.6191], ["Ga", 0.1673, 0.6671, 0.5748], ["Ga", 0.3346, 0.0013, 0.5749], ["Ga", 0.1666, 0.1668, 0.575], ["Ga", 0.3332, 0.5007, 0.575], ["Ga", 0.5009, 0.8346, 0.5753], ["Ga", 0.4993, 0.3343, 0.5746], ["Ga", 0.6656, 0.6675, 0.575], ["Ga", 0.8331, 1.0, 0.5752], ["Ga", 0.6668, 0.1666, 0.5749], ["Ga", 0.8337, 0.5009, 0.5749], ["Ga", 0.0009, 0.8349, 0.5744], ["Ga", 0.0001, 0.3335, 0.575], ["N", 0.0, 0.5, 0.5604], ["N", 0.1667, 0.8333, 0.5604], ["N", 0.0, 0.0, 0.5604], ["N", 0.1667, 0.3333, 0.5604], ["N", 0.3333, 0.6667, 0.5604], ["N", 0.3333, 0.1667, 0.5604], ["N", 0.5, 0.5, 0.5604], ["N", 0.6667, 0.8333, 0.5604], ["N", 0.5, 0.0, 0.5604], ["N", 0.6667, 0.3333, 0.5604], ["N", 0.8333, 0.6667, 0.5604], ["N", 0.8333, 0.1667, 0.5604], ["Ga", 0.0, 0.5, 0.5163], ["Ga", 0.1667, 0.8333, 0.5163], ["Ga", 0.0, 0.0, 0.5163], ["Ga", 0.1667, 0.3333, 0.5163], ["Ga", 0.3333, 0.6667, 0.5163], ["Ga", 0.3333, 0.1667, 0.5163], ["Ga", 0.5, 0.5, 0.5163], ["Ga", 0.6667, 0.8333, 0.5163], ["Ga", 0.5, 0.0, 0.5163], ["Ga", 0.6667, 0.3333, 0.5163], ["Ga", 0.8333, 0.6667, 0.5163], ["Ga", 0.8333, 0.1667, 0.5163], ["N", 0.1667, 0.6667, 0.5018], ["N", 0.3333, 1.0, 0.5018], ["N", 0.1667, 0.1667, 0.5018], ["N", 0.3333, 0.5, 0.5018], ["N", 0.5, 0.8333, 0.5018], ["N", 0.5, 0.3333, 0.5018], ["N", 0.6667, 0.6667, 0.5018], ["N", 0.8333, 1.0, 0.5018], ["N", 0.6667, 0.1667, 0.5018], ["N", 0.8333, 0.5, 0.5018], ["N", 0.0, 0.8333, 0.5018], ["N", 1.0, 0.3333, 0.5018], ["Ga", 0.1667, 0.6667, 0.4576], ["Ga", 0.3333, 1.0, 0.4576], ["Ga", 0.1667, 0.1667, 0.4576], ["Ga", 0.3333, 0.5, 0.4576], ["Ga", 0.5, 0.8333, 0.4576], ["Ga", 0.5, 0.3333, 0.4576], ["Ga", 0.6667, 0.6667, 0.4576], ["Ga", 0.8333, 1.0, 0.4576], ["Ga", 0.6667, 0.1667, 0.4576], ["Ga", 0.8333, 0.5, 0.4576], ["Ga", 0.0, 0.8333, 0.4576], ["Ga", 1.0, 0.3333, 0.4576], ["N", 0.0, 0.5, 0.4432], ["N", 0.1667, 0.8333, 0.4432], ["N", 0.0, 0.0, 0.4432], ["N", 0.1667, 0.3333, 0.4432], ["N", 0.3333, 0.6667, 0.4432], ["N", 0.3333, 0.1667, 0.4432], ["N", 0.5, 0.5, 0.4432], ["N", 0.6667, 0.8333, 0.4432], ["N", 0.5, 0.0, 0.4432], ["N", 0.6667, 0.3333, 0.4432], ["N", 0.8333, 0.6667, 0.4432], ["N", 0.8333, 0.1667, 0.4432], ["Ga", 0.0, 0.5, 0.399], ["Ga", 0.1667, 0.8333, 0.399], ["Ga", 0.0, 0.0, 0.399], ["Ga", 0.1667, 0.3333, 0.399], ["Ga", 0.3333, 0.6667, 0.399], ["Ga", 0.3333, 0.1667, 0.399], ["Ga", 0.5, 0.5, 0.399], ["Ga", 0.6667, 0.8333, 0.399], ["Ga", 0.5, 0.0, 0.399], ["Ga", 0.6667, 0.3333, 0.399], ["Ga", 0.8333, 0.6667, 0.399], ["Ga", 0.8333, 0.1667, 0.399], ["N", 0.1667, 0.6667, 0.3845], ["N", 0.3333, 1.0, 0.3845], ["N", 0.1667, 0.1667, 0.3845], ["N", 0.3333, 0.5, 0.3845], ["N", 0.5, 0.8333, 0.3845], ["N", 0.5, 0.3333, 0.3845], ["N", 0.6667, 0.6667, 0.3845], ["N", 0.8333, 1.0, 0.3845], ["N", 0.6667, 0.1667, 0.3845], ["N", 0.8333, 0.5, 0.3845], ["N", 0.0, 0.8333, 0.3845], ["N", 1.0, 0.3333, 0.3845], ["H", 0.3333, 1.0, 0.3615], ["H", 0.1667, 0.1667, 0.3615], ["H", 0.3333, 0.5, 0.3615], ["H", 0.5, 0.8333, 0.3615], ["H", 0.6667, 0.6667, 0.3615], ["H", 0.6667, 0.1667, 0.3615], ["H", 0.8333, 0.5, 0.3615], ["H", 0.0, 0.8333, 0.3615], ["H", 1.0, 0.3333, 0.3615], ["Ga", 0.0034, 0.4993, 0.9994], ["Ga", 0.172, 0.8293, 0.9987], ["Ga", 0.0024, 0.9979, 0.0004], ["Ga", 0.1683, 0.3325, 0.0007], ["Ga", 0.3372, 0.6634, 0.0008], ["Ga", 0.3355, 0.1648, 0.0007], ["Ga", 0.5054, 0.4989, 0.0004], ["Ga", 0.6702, 0.8317, 0.9987], ["Ga", 0.5026, 0.9995, 0.0008], ["Ga", 0.6696, 0.3326, 0.0003], ["Ga", 0.8343, 0.6659, 0.9982], ["Ga", 0.8363, 0.1658, 0.0003], ["N", 0.1699, 0.6652, 0.0143], ["N", 0.3342, 0.997, 0.0144], ["N", 0.1681, 0.164, 0.0147], ["N", 0.337, 0.497, 0.0147], ["N", 0.5043, 0.8329, 0.0142], ["N", 0.5025, 0.3301, 0.0149], ["N", 0.6697, 0.6673, 0.0143], ["N", 0.8361, 0.9986, 0.0142], ["N", 0.6703, 0.1668, 0.0147], ["N", 0.8353, 0.5011, 0.0138], ["N", 0.0041, 0.8305, 0.0129], ["N", 0.0018, 0.3319, 0.0149], ["Ga", 0.1669, 0.6666, 0.0584], ["Ga", 0.3331, 0.9993, 0.0585], ["Ga", 0.1668, 0.1663, 0.0587], ["Ga", 0.3339, 0.4995, 0.0587], ["Ga", 0.5011, 0.8333, 0.0584], ["Ga", 0.5004, 0.3329, 0.0588], ["Ga", 0.6674, 0.6671, 0.0583], ["Ga", 0.8335, 0.9998, 0.0584], ["Ga", 0.6674, 0.167, 0.0587], ["Ga", 0.8337, 0.5006, 0.0581], ["Ga", 0.0005, 0.8325, 0.0579], ["Ga", 0.0002, 0.3333, 0.0586], ["N", 0.0, 0.5, 0.0731], ["N", 0.1667, 0.8333, 0.0731], ["N", 0.0, 0.0, 0.0731], ["N", 0.1667, 0.3333, 0.0731], ["N", 0.3333, 0.6667, 0.0731], ["N", 0.3333, 0.1667, 0.0731], ["N", 0.5, 0.5, 0.0731], ["N", 0.6667, 0.8333, 0.0731], ["N", 0.5, 0.0, 0.0731], ["N", 0.6667, 0.3333, 0.0731], ["N", 0.8333, 0.6667, 0.0731], ["N", 0.8333, 0.1667, 0.0731], ["Ga", 0.0, 0.5, 0.1173], ["Ga", 0.1667, 0.8333, 0.1173], ["Ga", 0.0, 0.0, 0.1173], ["Ga", 0.1667, 0.3333, 0.1173], ["Ga", 0.3333, 0.6667, 0.1173], ["Ga", 0.3333, 0.1667, 0.1173], ["Ga", 0.5, 0.5, 0.1173], ["Ga", 0.6667, 0.8333, 0.1173], ["Ga", 0.5, 0.0, 0.1173], ["Ga", 0.6667, 0.3333, 0.1173], ["Ga", 0.8333, 0.6667, 0.1173], ["Ga", 0.8333, 0.1667, 0.1173], ["N", 0.1667, 0.6667, 0.1317], ["N", 0.3333, 1.0, 0.1317], ["N", 0.1667, 0.1667, 0.1317], ["N", 0.3333, 0.5, 0.1317], ["N", 0.5, 0.8333, 0.1317], ["N", 0.5, 0.3333, 0.1317], ["N", 0.6667, 0.6667, 0.1317], ["N", 0.8333, 1.0, 0.1317], ["N", 0.6667, 0.1667, 0.1317], ["N", 0.8333, 0.5, 0.1317], ["N", 0.0, 0.8333, 0.1317], ["N", 1.0, 0.3333, 0.1317], ["Ga", 0.1667, 0.6667, 0.1759], ["Ga", 0.3333, 1.0, 0.1759], ["Ga", 0.1667, 0.1667, 0.1759], ["Ga", 0.3333, 0.5, 0.1759], ["Ga", 0.5, 0.8333, 0.1759], ["Ga", 0.5, 0.3333, 0.1759], ["Ga", 0.6667, 0.6667, 0.1759], ["Ga", 0.8333, 1.0, 0.1759], ["Ga", 0.6667, 0.1667, 0.1759], ["Ga", 0.8333, 0.5, 0.1759], ["Ga", 0.0, 0.8333, 0.1759], ["Ga", 1.0, 0.3333, 0.1759], ["N", 0.0, 0.5, 0.1904], ["N", 0.1667, 0.8333, 0.1904], ["N", 0.0, 0.0, 0.1904], ["N", 0.1667, 0.3333, 0.1904], ["N", 0.3333, 0.6667, 0.1904], ["N", 0.3333, 0.1667, 0.1904], ["N", 0.5, 0.5, 0.1904], ["N", 0.6667, 0.8333, 0.1904], ["N", 0.5, 0.0, 0.1904], ["N", 0.6667, 0.3333, 0.1904], ["N", 0.8333, 0.6667, 0.1904], ["N", 0.8333, 0.1667, 0.1904], ["Ga", 0.0, 0.5, 0.2346], ["Ga", 0.1667, 0.8333, 0.2346], ["Ga", 0.0, 0.0, 0.2346], ["Ga", 0.1667, 0.3333, 0.2346], ["Ga", 0.3333, 0.6667, 0.2346], ["Ga", 0.3333, 0.1667, 0.2346], ["Ga", 0.5, 0.5, 0.2346], ["Ga", 0.6667, 0.8333, 0.2346], ["Ga", 0.5, 0.0, 0.2346], ["Ga", 0.6667, 0.3333, 0.2346], ["Ga", 0.8333, 0.6667, 0.2346], ["Ga", 0.8333, 0.1667, 0.2346], ["N", 0.1667, 0.6667, 0.249], ["N", 0.3333, 1.0, 0.249], ["N", 0.1667, 0.1667, 0.249], ["N", 0.3333, 0.5, 0.249], ["N", 0.5, 0.8333, 0.249], ["N", 0.5, 0.3333, 0.249], ["N", 0.6667, 0.6667, 0.249], ["N", 0.8333, 1.0, 0.249], ["N", 0.6667, 0.1667, 0.249], ["N", 0.8333, 0.5, 0.249], ["N", 0.0, 0.8333, 0.249], ["N", 1.0, 0.3333, 0.249], ["H", 0.3333, 1.0, 0.2721], ["H", 0.1667, 0.1667, 0.2721], ["H", 0.3333, 0.5, 0.2721], ["H", 0.5, 0.8333, 0.2721], ["H", 0.6667, 0.6667, 0.2721], ["H", 0.6667, 0.1667, 0.2721], ["H", 0.8333, 0.5, 0.2721], ["H", 0.0, 0.8333, 0.2721], ["H", 1.0, 0.3333, 0.2721], ["O", 0.9665, 0.7842, 0.7937], ["O", 0.7085, 0.4127, 0.7853], ["O", 0.9908, 0.5083, 0.6743], ["Zr", 0.8599, 0.146, 0.87], ["O", 0.4804, 0.5158, 0.6755], ["O", 0.8437, 0.235, 0.7881], ["O", 0.5142, 0.0142, 0.9593], ["Sc", 0.6825, 0.0309, 0.7047], ["O", 0.8523, 0.026, 0.7271], ["O", 0.1719, 0.5044, 0.8427], ["O", 0.8871, 0.3267, 0.8526], ["O", 0.5342, 0.8556, 0.7951], ["Sc", 0.3254, 0.0016, 0.8201], ["O", 0.0049, 0.8573, 0.9066], ["O", 0.1943, 0.8338, 0.9553], ["O", 0.0047, 0.3181, 0.7345], ["O", 0.9991, 0.0048, 0.6761], ["O", 0.3721, 0.2501, 0.796], ["O", 0.6755, 0.1906, 0.7269], ["Sc", 0.0103, 0.1651, 0.9352], ["O", 0.0054, 0.9927, 0.9573], ["Sc", 0.8016, 0.6059, 0.8173], ["Sc", 0.3425, 0.6878, 0.8296], ["O", 0.5121, 0.0206, 0.6771], ["O", 0.0994, 0.0954, 0.7841], ["Sc", 0.9996, 0.4258, 0.8144], ["Sc", 0.0641, 0.7516, 0.7595], ["O", 0.498, 0.6599, 0.8428], ["O", 0.1305, 0.3561, 0.7882], ["Sc", 0.5555, 0.2977, 0.8161], ["Sc", 0.6345, 0.5083, 0.7526], ["O", 0.4903, 0.3283, 0.9074], ["Zr", 0.9769, 0.9456, 0.8187], ["O", 0.3643, 0.4971, 0.9041], ["Sc", 0.6782, 0.4955, 0.9308], ["O", 0.6582, 0.3485, 0.6736], ["Sc", 0.843, 0.8424, 0.7066], ["O", 0.955, 0.5751, 0.8338], ["Sc", 0.1656, 0.0017, 0.6978], ["O", 0.2157, 0.7127, 0.7349], ["O", 0.3407, 0.6578, 0.9597], ["Zr", 0.1662, 0.9827, 0.9312], ["Sc", 0.3884, 0.844, 0.7656], ["O", 0.6537, 0.1401, 0.9065], ["Sc", 0.2867, 0.1323, 0.7584], ["O", 0.3395, 0.0273, 0.9044], ["Sc", 0.4971, 0.0032, 0.8751], ["O", 0.6703, 0.0309, 0.8495], ["O", 0.8379, 0.6922, 0.6732], ["Sc", 0.0054, 0.1906, 0.6994], ["O", 0.0049, 0.523, 0.7715], ["O", 0.5203, 0.1008, 0.7961], ["O", 0.6291, 0.4684, 0.8427], ["Sc", 0.8152, 0.3501, 0.7557], ["O", 0.3435, 0.1842, 0.6754], ["O", 0.8091, 0.5148, 0.732], ["O", 0.5185, 0.4792, 0.9596], ["Sc", 0.6712, 0.0574, 0.8048], ["Sc", 0.9665, 0.5178, 0.8752], ["Sc", 0.5136, 0.1901, 0.7037], ["O", 0.1711, 0.3249, 0.6747], ["O", 0.3375, 0.1592, 0.9584], ["Sc", 0.6504, 0.7705, 0.8109], ["O", 0.3401, 0.5134, 0.7281], ["O", 0.818, 0.6709, 0.9562], ["O", 0.3169, 0.345, 0.8553], ["O", 0.1779, 0.1714, 0.7247], ["Sc", 0.3228, 0.1823, 0.876], ["O", 0.8086, 0.7833, 0.8377], ["Zr", 0.8317, 0.5194, 0.6883], ["O", 0.35, 0.8638, 0.844], ["Sc", 0.3296, 0.8411, 0.6985], ["O", 0.1827, 0.1692, 0.9102], ["O", 0.0015, 0.1442, 0.8427], ["O", 0.1692, 0.3132, 0.9593], ["O", 0.4722, 0.3213, 0.7319], ["Zr", 0.8212, 0.8147, 0.9257], ["Sc", 0.5075, 0.1678, 0.9337], ["Zr", 0.5011, 0.6765, 0.7037], ["O", 0.4618, 0.1517, 0.8511], ["O", 0.1812, 0.0477, 0.8391], ["Sc", 0.2062, 0.2572, 0.8172], ["O", 0.6915, 0.8477, 0.9567], ["Sc", 0.3483, 0.3569, 0.9361], ["O", 0.1583, 0.596, 0.898], ["Zr", 0.1725, 0.5056, 0.7529], ["O", 0.8317, 0.0045, 0.907], ["O", 0.0156, 0.8487, 0.7263], ["Zr", 0.2854, 0.7365, 0.9287], ["Sc", 0.6503, 0.9839, 0.9339], ["O", 0.8213, 0.9754, 0.7965], ["O", 0.2874, 0.6513, 0.786], ["O", 0.1887, 0.8593, 0.6732], ["Sc", 0.5219, 0.5285, 0.8712], ["O", 0.6814, 0.6464, 0.9026], ["O", 0.3374, 0.0243, 0.7236], ["Sc", 0.8573, 0.345, 0.9354], ["O", 0.5002, 0.8524, 0.7259], ["O", 0.8383, 0.1622, 0.9576], ["Sc", 0.3338, 0.3453, 0.7013], ["O", 0.6659, 0.6767, 0.7251], ["O", 0.655, 0.6241, 0.7877], ["Sc", 0.1917, 0.4287, 0.8827], ["O", 0.9929, 0.2964, 0.9037], ["O", 0.2475, 0.9154, 0.7783], ["O", 0.0006, 0.4881, 0.9588], ["O", 0.3604, 0.7013, 0.6748], ["O", 0.8366, 0.1591, 0.6751], ["O", 0.4686, 0.8545, 0.9069], ["Sc", 0.9594, 0.1515, 0.7679], ["O", 0.8265, 0.4701, 0.9066], ["O", 0.6722, 0.8456, 0.6783], ["O", 0.6758, 0.3291, 0.9573]]}, "structure_after_r2scan": {"lattice_angstrom": [[9.567, 5.524, 0.0], [-9.567, 5.524, 0.0], [0.0, 0.0, 44.287]], "sites_fractional": [["Ga", 0.0028, 0.5029, 0.6333], ["Ga", 0.1672, 0.8366, 0.6319], ["Ga", 0.998, 0.0031, 0.6337], ["Ga", 0.1664, 0.3355, 0.6336], ["Ga", 0.3341, 0.6707, 0.6335], ["Ga", 0.333, 0.1703, 0.6335], ["Ga", 0.4969, 0.5037, 0.6343], ["Ga", 0.666, 0.8383, 0.6355], ["Ga", 0.5003, 0.0044, 0.6347], ["Ga", 0.6617, 0.3342, 0.6319], ["Ga", 0.8326, 0.6765, 0.6313], ["Ga", 0.8322, 0.1691, 0.6339], ["N", 0.1675, 0.6694, 0.6188], ["N", 0.3359, 0.0052, 0.6189], ["N", 0.1655, 0.1678, 0.619], ["N", 0.3311, 0.5031, 0.619], ["N", 0.5017, 0.839, 0.6196], ["N", 0.4974, 0.3381, 0.6189], ["N", 0.6626, 0.6709, 0.6194], ["N", 0.8315, 0.0013, 0.6193], ["N", 0.6663, 0.1696, 0.6192], ["N", 0.8323, 0.5046, 0.6197], ["N", 0.0014, 0.839, 0.6183], ["N", 0.9992, 0.3349, 0.6193], ["Ga", 0.1671, 0.6669, 0.5749], ["Ga", 0.3346, 0.0012, 0.575], ["Ga", 0.1665, 0.1666, 0.5751], ["Ga", 0.3329, 0.5003, 0.5751], ["Ga", 0.5008, 0.8345, 0.5755], ["Ga", 0.4992, 0.3341, 0.5749], ["Ga", 0.6653, 0.6674, 0.5752], ["Ga", 0.8328, 0.9997, 0.5753], ["Ga", 0.6665, 0.1663, 0.5751], ["Ga", 0.8335, 0.5006, 0.5751], ["Ga", 0.0007, 0.8347, 0.5745], ["Ga", 0.0, 0.3333, 0.5752], ["N", 0.0, 0.5, 0.5604], ["N", 0.1667, 0.8333, 0.5604], ["N", 0.0, 0.0, 0.5604], ["N", 0.1667, 0.3333, 0.5604], ["N", 0.3333, 0.6667, 0.5604], ["N", 0.3333, 0.1667, 0.5604], ["N", 0.5, 0.5, 0.5604], ["N", 0.6667, 0.8333, 0.5604], ["N", 0.5, 0.0, 0.5604], ["N", 0.6667, 0.3333, 0.5604], ["N", 0.8333, 0.6667, 0.5604], ["N", 0.8333, 0.1667, 0.5604], ["Ga", 0.0, 0.5, 0.5163], ["Ga", 0.1667, 0.8333, 0.5163], ["Ga", 0.0, 0.0, 0.5163], ["Ga", 0.1667, 0.3333, 0.5163], ["Ga", 0.3333, 0.6667, 0.5163], ["Ga", 0.3333, 0.1667, 0.5163], ["Ga", 0.5, 0.5, 0.5163], ["Ga", 0.6667, 0.8333, 0.5163], ["Ga", 0.5, 0.0, 0.5163], ["Ga", 0.6667, 0.3333, 0.5163], ["Ga", 0.8333, 0.6667, 0.5163], ["Ga", 0.8333, 0.1667, 0.5163], ["N", 0.1667, 0.6667, 0.5018], ["N", 0.3333, 1.0, 0.5018], ["N", 0.1667, 0.1667, 0.5018], ["N", 0.3333, 0.5, 0.5018], ["N", 0.5, 0.8333, 0.5018], ["N", 0.5, 0.3333, 0.5018], ["N", 0.6667, 0.6667, 0.5018], ["N", 0.8333, 1.0, 0.5018], ["N", 0.6667, 0.1667, 0.5018], ["N", 0.8333, 0.5, 0.5018], ["N", 0.0, 0.8333, 0.5018], ["N", 1.0, 0.3333, 0.5018], ["Ga", 0.1667, 0.6667, 0.4576], ["Ga", 0.3333, 1.0, 0.4576], ["Ga", 0.1667, 0.1667, 0.4576], ["Ga", 0.3333, 0.5, 0.4576], ["Ga", 0.5, 0.8333, 0.4576], ["Ga", 0.5, 0.3333, 0.4576], ["Ga", 0.6667, 0.6667, 0.4576], ["Ga", 0.8333, 1.0, 0.4576], ["Ga", 0.6667, 0.1667, 0.4576], ["Ga", 0.8333, 0.5, 0.4576], ["Ga", 0.0, 0.8333, 0.4576], ["Ga", 1.0, 0.3333, 0.4576], ["N", 0.0, 0.5, 0.4432], ["N", 0.1667, 0.8333, 0.4432], ["N", 0.0, 0.0, 0.4432], ["N", 0.1667, 0.3333, 0.4432], ["N", 0.3333, 0.6667, 0.4432], ["N", 0.3333, 0.1667, 0.4432], ["N", 0.5, 0.5, 0.4432], ["N", 0.6667, 0.8333, 0.4432], ["N", 0.5, 0.0, 0.4432], ["N", 0.6667, 0.3333, 0.4432], ["N", 0.8333, 0.6667, 0.4432], ["N", 0.8333, 0.1667, 0.4432], ["Ga", 0.0, 0.5, 0.399], ["Ga", 0.1667, 0.8333, 0.399], ["Ga", 0.0, 0.0, 0.399], ["Ga", 0.1667, 0.3333, 0.399], ["Ga", 0.3333, 0.6667, 0.399], ["Ga", 0.3333, 0.1667, 0.399], ["Ga", 0.5, 0.5, 0.399], ["Ga", 0.6667, 0.8333, 0.399], ["Ga", 0.5, 0.0, 0.399], ["Ga", 0.6667, 0.3333, 0.399], ["Ga", 0.8333, 0.6667, 0.399], ["Ga", 0.8333, 0.1667, 0.399], ["N", 0.1667, 0.6667, 0.3845], ["N", 0.3333, 1.0, 0.3845], ["N", 0.1667, 0.1667, 0.3845], ["N", 0.3333, 0.5, 0.3845], ["N", 0.5, 0.8333, 0.3845], ["N", 0.5, 0.3333, 0.3845], ["N", 0.6667, 0.6667, 0.3845], ["N", 0.8333, 1.0, 0.3845], ["N", 0.6667, 0.1667, 0.3845], ["N", 0.8333, 0.5, 0.3845], ["N", 0.0, 0.8333, 0.3845], ["N", 1.0, 0.3333, 0.3845], ["H", 0.3333, 1.0, 0.3615], ["H", 0.1667, 0.1667, 0.3615], ["H", 0.3333, 0.5, 0.3615], ["H", 0.5, 0.8333, 0.3615], ["H", 0.6667, 0.6667, 0.3615], ["H", 0.6667, 0.1667, 0.3615], ["H", 0.8333, 0.5, 0.3615], ["H", 0.0, 0.8333, 0.3615], ["H", 1.0, 0.3333, 0.3615], ["Ga", 0.0, 0.496, 0.9994], ["Ga", 0.1692, 0.8269, 0.9992], ["Ga", 0.9996, 0.9954, 0.0006], ["Ga", 0.1654, 0.3296, 0.0007], ["Ga", 0.3341, 0.6613, 0.0009], ["Ga", 0.3329, 0.1622, 0.0007], ["Ga", 0.5023, 0.4959, 0.0002], ["Ga", 0.6674, 0.8293, 0.9989], ["Ga", 0.5002, 0.9975, 0.0011], ["Ga", 0.6668, 0.3301, 0.0002], ["Ga", 0.831, 0.6628, 0.9981], ["Ga", 0.8335, 0.1634, 0.0004], ["N", 0.1668, 0.6625, 0.0145], ["N", 0.3318, 0.9947, 0.0146], ["N", 0.166, 0.1617, 0.0148], ["N", 0.3344, 0.495, 0.0145], ["N", 0.5018, 0.8306, 0.0142], ["N", 0.5001, 0.3277, 0.015], ["N", 0.667, 0.6645, 0.0142], ["N", 0.8337, 0.9964, 0.0143], ["N", 0.6682, 0.1649, 0.0148], ["N", 0.8324, 0.4986, 0.0138], ["N", 0.001, 0.8278, 0.013], ["N", 0.9996, 0.3294, 0.0149], ["Ga", 0.1665, 0.6662, 0.0584], ["Ga", 0.3329, 0.9992, 0.0586], ["Ga", 0.1667, 0.1662, 0.0587], ["Ga", 0.3336, 0.4992, 0.0585], ["Ga", 0.5007, 0.8331, 0.0584], ["Ga", 0.5002, 0.3326, 0.0587], ["Ga", 0.667, 0.6667, 0.0582], ["Ga", 0.8332, 0.9996, 0.0584], ["Ga", 0.6672, 0.167, 0.0587], ["Ga", 0.8332, 0.5002, 0.058], ["Ga", 0.0001, 0.8321, 0.0579], ["Ga", 0.9999, 0.333, 0.0586], ["N", 0.0, 0.5, 0.0731], ["N", 0.1667, 0.8333, 0.0731], ["N", 0.0, 0.0, 0.0731], ["N", 0.1667, 0.3333, 0.0731], ["N", 0.3333, 0.6667, 0.0731], ["N", 0.3333, 0.1667, 0.0731], ["N", 0.5, 0.5, 0.0731], ["N", 0.6667, 0.8333, 0.0731], ["N", 0.5, 0.0, 0.0731], ["N", 0.6667, 0.3333, 0.0731], ["N", 0.8333, 0.6667, 0.0731], ["N", 0.8333, 0.1667, 0.0731], ["Ga", 0.0, 0.5, 0.1173], ["Ga", 0.1667, 0.8333, 0.1173], ["Ga", 0.0, 0.0, 0.1173], ["Ga", 0.1667, 0.3333, 0.1173], ["Ga", 0.3333, 0.6667, 0.1173], ["Ga", 0.3333, 0.1667, 0.1173], ["Ga", 0.5, 0.5, 0.1173], ["Ga", 0.6667, 0.8333, 0.1173], ["Ga", 0.5, 0.0, 0.1173], ["Ga", 0.6667, 0.3333, 0.1173], ["Ga", 0.8333, 0.6667, 0.1173], ["Ga", 0.8333, 0.1667, 0.1173], ["N", 0.1667, 0.6667, 0.1317], ["N", 0.3333, 1.0, 0.1317], ["N", 0.1667, 0.1667, 0.1317], ["N", 0.3333, 0.5, 0.1317], ["N", 0.5, 0.8333, 0.1317], ["N", 0.5, 0.3333, 0.1317], ["N", 0.6667, 0.6667, 0.1317], ["N", 0.8333, 1.0, 0.1317], ["N", 0.6667, 0.1667, 0.1317], ["N", 0.8333, 0.5, 0.1317], ["N", 0.0, 0.8333, 0.1317], ["N", 1.0, 0.3333, 0.1317], ["Ga", 0.1667, 0.6667, 0.1759], ["Ga", 0.3333, 1.0, 0.1759], ["Ga", 0.1667, 0.1667, 0.1759], ["Ga", 0.3333, 0.5, 0.1759], ["Ga", 0.5, 0.8333, 0.1759], ["Ga", 0.5, 0.3333, 0.1759], ["Ga", 0.6667, 0.6667, 0.1759], ["Ga", 0.8333, 1.0, 0.1759], ["Ga", 0.6667, 0.1667, 0.1759], ["Ga", 0.8333, 0.5, 0.1759], ["Ga", 0.0, 0.8333, 0.1759], ["Ga", 1.0, 0.3333, 0.1759], ["N", 0.0, 0.5, 0.1904], ["N", 0.1667, 0.8333, 0.1904], ["N", 0.0, 0.0, 0.1904], ["N", 0.1667, 0.3333, 0.1904], ["N", 0.3333, 0.6667, 0.1904], ["N", 0.3333, 0.1667, 0.1904], ["N", 0.5, 0.5, 0.1904], ["N", 0.6667, 0.8333, 0.1904], ["N", 0.5, 0.0, 0.1904], ["N", 0.6667, 0.3333, 0.1904], ["N", 0.8333, 0.6667, 0.1904], ["N", 0.8333, 0.1667, 0.1904], ["Ga", 0.0, 0.5, 0.2346], ["Ga", 0.1667, 0.8333, 0.2346], ["Ga", 0.0, 0.0, 0.2346], ["Ga", 0.1667, 0.3333, 0.2346], ["Ga", 0.3333, 0.6667, 0.2346], ["Ga", 0.3333, 0.1667, 0.2346], ["Ga", 0.5, 0.5, 0.2346], ["Ga", 0.6667, 0.8333, 0.2346], ["Ga", 0.5, 0.0, 0.2346], ["Ga", 0.6667, 0.3333, 0.2346], ["Ga", 0.8333, 0.6667, 0.2346], ["Ga", 0.8333, 0.1667, 0.2346], ["N", 0.1667, 0.6667, 0.249], ["N", 0.3333, 1.0, 0.249], ["N", 0.1667, 0.1667, 0.249], ["N", 0.3333, 0.5, 0.249], ["N", 0.5, 0.8333, 0.249], ["N", 0.5, 0.3333, 0.249], ["N", 0.6667, 0.6667, 0.249], ["N", 0.8333, 1.0, 0.249], ["N", 0.6667, 0.1667, 0.249], ["N", 0.8333, 0.5, 0.249], ["N", 0.0, 0.8333, 0.249], ["N", 1.0, 0.3333, 0.249], ["H", 0.3333, 1.0, 0.2721], ["H", 0.1667, 0.1667, 0.2721], ["H", 0.3333, 0.5, 0.2721], ["H", 0.5, 0.8333, 0.2721], ["H", 0.6667, 0.6667, 0.2721], ["H", 0.6667, 0.1667, 0.2721], ["H", 0.8333, 0.5, 0.2721], ["H", 0.0, 0.8333, 0.2721], ["H", 1.0, 0.3333, 0.2721], ["O", 0.9495, 0.7698, 0.7929], ["O", 0.6954, 0.4026, 0.7849], ["O", 0.9888, 0.5067, 0.6746], ["Zr", 0.8492, 0.1363, 0.8702], ["O", 0.4741, 0.5095, 0.6757], ["O", 0.8303, 0.2248, 0.7884], ["O", 0.5082, 0.0105, 0.9597], ["Sc", 0.6734, 0.0238, 0.7048], ["O", 0.8433, 0.0185, 0.7271], ["O", 0.1607, 0.4989, 0.8426], ["O", 0.8798, 0.3187, 0.8531], ["O", 0.516, 0.8421, 0.7966], ["Sc", 0.3099, 0.9893, 0.8205], ["O", 0.9943, 0.8475, 0.9073], ["O", 0.1864, 0.8294, 0.9559], ["O", 0.9942, 0.308, 0.7348], ["O", 0.992, 0.9991, 0.6761], ["O", 0.3542, 0.231, 0.7961], ["O", 0.6658, 0.182, 0.7272], ["Sc", 0.0011, 0.1575, 0.9353], ["O", 0.9976, 0.9863, 0.9578], ["Sc", 0.7853, 0.5926, 0.8169], ["Sc", 0.3328, 0.681, 0.8293], ["O", 0.505, 0.0147, 0.6772], ["O", 0.0831, 0.0821, 0.7837], ["Sc", 0.9884, 0.4156, 0.8145], ["Sc", 0.0487, 0.737, 0.759], ["O", 0.4848, 0.6481, 0.8429], ["O", 0.1176, 0.345, 0.7884], ["Sc", 0.5402, 0.2844, 0.8154], ["Sc", 0.6258, 0.5009, 0.7519], ["O", 0.479, 0.3204, 0.9072], ["Zr", 0.9619, 0.9325, 0.8179], ["O", 0.3521, 0.4871, 0.904], ["Sc", 0.6687, 0.4876, 0.9304], ["O", 0.6558, 0.3436, 0.674], ["Sc", 0.8347, 0.8358, 0.7066], ["O", 0.939, 0.5623, 0.8331], ["Sc", 0.1575, 0.995, 0.6976], ["O", 0.2054, 0.7047, 0.7349], ["O", 0.33, 0.6549, 0.9598], ["Zr", 0.1559, 0.9755, 0.9314], ["Sc", 0.3759, 0.8357, 0.7656], ["O", 0.6442, 0.1328, 0.9068], ["Sc", 0.2666, 0.1128, 0.7588], ["O", 0.3291, 0.0194, 0.9047], ["Sc", 0.4856, 0.9953, 0.8752], ["O", 0.659, 0.023, 0.85], ["O", 0.8316, 0.6859, 0.6734], ["Sc", 0.9974, 0.1844, 0.6996], ["O", 0.9943, 0.5123, 0.7715], ["O", 0.5066, 0.0877, 0.7966], ["O", 0.613, 0.4546, 0.8422], ["Sc", 0.8038, 0.341, 0.7559], ["O", 0.3373, 0.1782, 0.6756], ["O", 0.806, 0.5124, 0.7324], ["O", 0.5081, 0.4708, 0.9596], ["Sc", 0.6583, 0.0451, 0.8052], ["Sc", 0.9551, 0.5109, 0.8747], ["Sc", 0.5055, 0.1842, 0.704], ["O", 0.1637, 0.318, 0.6749], ["O", 0.3297, 0.1527, 0.9586], ["Sc", 0.6358, 0.7578, 0.8109], ["O", 0.332, 0.5066, 0.7281], ["O", 0.8079, 0.6628, 0.9563], ["O", 0.3011, 0.3331, 0.8553], ["O", 0.1692, 0.1631, 0.7245], ["Sc", 0.3086, 0.1721, 0.8759], ["O", 0.7945, 0.7705, 0.8374], ["Zr", 0.8283, 0.5152, 0.6886], ["O", 0.3362, 0.854, 0.8448], ["Sc", 0.3205, 0.8338, 0.6988], ["O", 0.1716, 0.1594, 0.9106], ["O", 0.9867, 0.1316, 0.842], ["O", 0.1606, 0.3057, 0.9595], ["O", 0.4669, 0.3167, 0.7314], ["Zr", 0.8101, 0.8059, 0.9256], ["Sc", 0.4982, 0.1606, 0.9336], ["Zr", 0.4924, 0.6696, 0.7039], ["O", 0.4472, 0.1409, 0.8511], ["O", 0.1647, 0.0342, 0.8392], ["Sc", 0.1909, 0.2442, 0.8172], ["O", 0.6833, 0.842, 0.9571], ["Sc", 0.3386, 0.3487, 0.9359], ["O", 0.1454, 0.5882, 0.8983], ["Zr", 0.1622, 0.4961, 0.7531], ["O", 0.8218, 0.9965, 0.9073], ["O", 0.0083, 0.8428, 0.7262], ["Zr", 0.2729, 0.7305, 0.9286], ["Sc", 0.6397, 0.9755, 0.9338], ["O", 0.8051, 0.9634, 0.7964], ["O", 0.2737, 0.6411, 0.7858], ["O", 0.1824, 0.8542, 0.673], ["Sc", 0.5085, 0.517, 0.8711], ["O", 0.6694, 0.6376, 0.9027], ["O", 0.3283, 0.0157, 0.7237], ["Sc", 0.8484, 0.3372, 0.935], ["O", 0.4913, 0.8457, 0.7262], ["O", 0.8309, 0.1565, 0.9579], ["Sc", 0.3266, 0.3389, 0.7018], ["O", 0.658, 0.6713, 0.725], ["O", 0.6367, 0.6098, 0.7876], ["Sc", 0.1797, 0.4232, 0.8826], ["O", 0.9836, 0.2871, 0.9039], ["O", 0.233, 0.9047, 0.7783], ["O", 0.9894, 0.48, 0.959], ["O", 0.3538, 0.696, 0.6748], ["O", 0.8291, 0.153, 0.6752], ["O", 0.4578, 0.8488, 0.9074], ["Sc", 0.9447, 0.1407, 0.7678], ["O", 0.8149, 0.4605, 0.9062], ["O", 0.6651, 0.8393, 0.6784], ["O", 0.6675, 0.3227, 0.9573]]}, "definitions": "The barrier for holes is the channel's valence edge less the insulator's, and that for electrons is the insulator's conduction edge less the channel's. By our own rule, the glass's valence edge passes over one filled level for every 20 anions, which in oxides usually puts it 0.2 to 0.7 eV under the highest, and with nitrogen can put it further. Its conduction edge passes over up to as many empty levels that are spread over fewer than ten atoms.", "run_times": ["r²SCAN and HSE06 on the channel's crystal (4 atoms): 11 s on 16 vCPUs (Intel Xeon).", "melt, quench and vibrations of the glass with PET-MAD, 6 runs (104 atoms): 4,457 to 4,699 s each on 4 vCPUs (AMD EPYC).", "r²SCAN relaxation of the glass in the DFT code, 6 runs (104 atoms): 127 to 470 s each on 16 vCPUs (AMD EPYC, Intel Xeon).", "levels of the glass in the DFT code, once with HSE06 and twice with dielectric-dependent PBE0, 6 runs (104 atoms): 220 to 714 s each on 16 vCPUs (AMD EPYC, Intel Xeon).", "melt and quench of the insulator on the channel with PET-MAD, 10 runs (281 atoms): 727 to 2,314 s each on 16 vCPUs (AMD EPYC, Intel Xeon).", "r²SCAN relaxation of the stack in the DFT code, 10 runs (371 atoms): 341 to 900 s each on 16 vCPUs (AMD EPYC, Intel Xeon)."]}